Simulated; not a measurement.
{"formula": "Ba3InO", "space_group": "Pm-3m", "property": "orbital make-up of the electronic states", "method": {"name": "r²SCAN+rVV10, with Löwdin's projections of the states", "program": "our DFT code", "known_error": "In our tests on 61 crystals, our DFT code and VASP agreed within 0.05 eV on a centre and 1 point on a share nine times in ten, but another choice of orbitals often changes a share by 10 to 60% of itself, and typically moves a centre by 0.1 eV, or by 0.3 for an early metal's d and 0.7 for a metal's p."}, "notes": ["Our DFT code projects the states on free atoms' orbitals, made orthogonal by Löwdin's method, and our own script averages over energy, so counts and shares are approximate.", "A shell's centre is the mean energy of the middle 80% of its filled states, over all its element's atoms, and its marks are the means around their 10% and 90% points. Its count includes its share of the bonds, so a formally empty shell has one too.", "What a shell has below the lowest energy that is counted, as in the 2s bands of N, O and F, is left out, so its count can be short.", "Energies are from the Fermi level, and states are counted down to −12 eV, or −17 for Ba 5p and In 5s. A shell may have gaps between its marks, so its centre is a mean and needn't be a level. Weight in a distant band can pull a mark far out, and the centre too.", "Densities of states are of both spins, and are converged to about 5%, except beside narrow peaks and in dips. Those at the Fermi level are averaged over about 0.1 eV, so beside a steep edge they take in its tail.", "The rest of the states lies in shells that aren't named, such as most elements' outer s, or in no orbital, as between the atoms. Most metals' empty p shells aren't projected on, so their neighbours' counts and shares take in part of that weight.", "The empty d shell of Ba is projected on for the shares, and not for the counts.", "The d shell of Ba is wide enough to take in part of the neighbours' states, so its weight at the Fermi level can be too high.", "These states are calculated without spin–orbit coupling, which would split Ba 5p and In 5p."], "caution": "The crystal's structure or ground state is in some doubt; see the notes after the results.", "values": {"filled_shells": {"Ba 5p": {"electrons_per_atom": 5.9, "centre_eV": -13.96, "lower_mark_eV": -14.5, "upper_mark_eV": -13.6}, "In 5s": {"electrons_per_atom": 1.6, "centre_eV": -4.73, "lower_mark_eV": -5.1, "upper_mark_eV": -4.3}, "In 5p": {"electrons_per_atom": 3.3, "centre_eV": -0.6, "lower_mark_eV": -1.3, "upper_mark_eV": -0.1}, "O 2p": {"electrons_per_atom": 5.3, "centre_eV": -3.61, "lower_mark_eV": -4.2, "upper_mark_eV": -3.0}}, "states_at_the_fermi_level_per_eV_per_atom": 0.69, "mean_states_per_eV_per_atom_in_ranges_from_the_fermi_level": {"−1.5 to 0 eV": 0.65, "−0.3 to 0 eV": 0.86, "0 to 0.3 eV": 0.59, "0 to 1.5 eV": 0.46}, "shares_at_the_fermi_level_percent": {"Ba 5d": 49, "In 5p": 44, "In 5s": 1, "the rest": 7}, "states_at_the_fermi_level_per_eV_per_atom_of_its_element": {"Ba 5d": 0.57, "In 5s": 0.02, "In 5p": 1.52, "O 2p": 0.007}}, "structure": {"cell": {"a": 5.475}, "sites": [["Ba", "3c", 0, 0.5, 0.5], ["In", "1a", 0, 0, 0], ["O", "1b", 0.5, 0.5, 0.5]], "relaxed_in": "r²SCAN+rVV10", "starting_structure": "a calculated one, made by putting other elements into a structure from the Materials Project or the Crystallography Open Database and relaxing it with the learned potential PET-OMat"}, "ground_state": {"method": "r²SCAN+rVV10", "program": "our DFT code", "energy_above_hull_meV_per_atom": 0, "magnetic_order": "ferromagnetic"}, "notes_on_the_results": {"notes": ["Within 1.5 eV of the Fermi level the density of states, per eV and atom and averaged over about 0.1 eV, is highest (1.01) at −0.25 eV. It stays above half of that from −1.03 to +0.23 eV. Within 1.5 eV of the Fermi level it is lowest (0.17) at the lower end of that range.", "The remaining notes are on the crystal's structure and ground state.", "DFT often gives a metal weak moments that the real one lacks, so this one's may not be real."]}, "run_times": {"this_property": ["Our DFT code, r²SCAN+rVV10 single point with density of states, 4 runs (5 atoms, 12×12×12 k-mesh for the density of states, spin-polarised): from 12 s (7×7×7 k-mesh) to 19 s (10×10×10 k-mesh) on 16 vCPUs, summing to 64 s.", "Of these, the runs added for the analysis of the shells (methods run: r²SCAN+rVV10) used 9.1 vCPU-minutes.", "Of these, the runs added for the analysis of the Fermi level (methods run: r²SCAN+rVV10) used 8.0 vCPU-minutes.", "A calculation may also rest on runs that weren't added for it."]}}